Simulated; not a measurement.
{"film": "amorphous In–Zn oxide (In:Zn = 1:2)", "defect": "an oxygen vacancy", "series": "Oxygen vacancies in amorphous In–Zn oxide (In:Zn = 1:2), from site to site", "method": "Plane-wave PAW DFT in our DFT code, at the one k-point (¼, ¼, ¼) and at the film's own fixed lattice. r²SCAN found the structures, with the middle of a smooth cutoff at 330 eV in the searches and then at 540 eV. HSE06, DD-PBE0 and HISS are single points at those structures, at 510 eV. DD-PBE0 has 1/ε∞ = 0.249 of exact exchange, by the film's calculated ε∞, and HISS is a double range-separated hybrid. An even number of electrons was relaxed without spin, and then tested for a lower magnetic state in r²SCAN, but in the hybrids only at saddles with a narrow gap. \"HSE06, relaxed\" is no single point, but has each structure converged again in HSE06. At each charge DFT relaxed starting structures about the site, and for a full shell that stayed there a learned potential proposed more. The lowest form at the site was taken, which needn't be the lowest in the cell. Where hops were searched, it then settled, step by step, into any lower minimum that it reaches with its electrons kept, either over less than 0.2 eV or, if that minimum is no hop away, by a way no higher than its lowest hop. Values are for the settled form unless they say otherwise. A vacancy lies at that O site of the perfect film which is left over when all O are matched to those by the least movement, so it can move while trapped electrons stay on some of the same metals. An ionised one often settles at another site, and its main level then includes that move. Annealing, which wasn't done, would let an ionised one find lower sites and the glass close up further about it, and so raise its levels. A formation energy has the Fermi level at the conduction edge, counts O from ½O₂ and H from ½H₂ at rest, and has Kumagai and Oba's correction for a charge's images. A level (q/q′) is the Fermi level at which those charges tie. Levels are counted from the same method's conduction edge in the perfect cell, with its atoms at rest, so a negative one is in the gap and a positive one in the band. That edge is at Γ, from a 2×2×2 mesh. Electrons that spread over more than a quarter of the atoms are the band's, and give no value. Atoms' shares and charges, lengths and harmonic wavenumbers are r²SCAN's. A free energy adds the ideal gas and three modes for each atom that comes or goes, and no other change in the film's vibrations or edges. To see whether the glass itself had relaxed, each full shell's form was undone, with any missing O put back in the best of up to 25 holes. A form one hop away wasn't, and may include such a gain. It's the end of one of the lowest few hops, and others may end lower. In, Ga and Zn count as bonded to O within 2.65, 2.35 and 2.5 Å, and to H within 2.45, 2.2 and 2.25. A bond to O is broken or made if it passes that by 0.15 Å on both sides. Coordinates are in Å from the O, the vacant site, the H or the middle of two H.", "film's_making": "The film is modelled by 7 cubic, periodic and stoichiometric cells of 156 atoms, with no surface and no hydrogen of their own. A learned potential cooled each from a melt, at 10 K/ps from 1,900 to 700 K, at no pressure. 1 more of this film's cells was dropped for beginning to crystallise. r²SCAN relaxed the cells to zero pressure, though a cube keeps a shear stress of about 1 GPa, and aged them: it put a vacancy (neutral, and +2) or a proton at each O, or a hydride beside each metal atom, relaxed, undid that and relaxed again, and kept any form that was over 0.04 eV lower with no O–O or metal–metal bond. A wider search can still find lower ones. A sputtered or ALD film isn't made so, and its structure may differ.", "known_errors": "At 34 sites r²SCAN's search was repeated with twice the effort and another seed. Of their 60 forms, 49 kept their energy within 0.05 eV. Seven came out lower, by up to 0.4 eV (about 30% of r²SCAN's gap), and four higher, by up to 0.75. Forms in five compositions were relaxed again in cells eight times as large, in r²SCAN at the lower cutoff and with no new search. Some bare vacancies then gave their electrons to the band, and fell by 0.4 to 1.5 eV (30% of r²SCAN's gap or more), so the small cell can hold forms that a film wouldn't. They were all three neutral ones whose filled level lay within 0.3 eV of the conduction edge, three of 13 from there to 0.7, and seven of nine at +1 within 0.6, but none of 13 deeper forms. With electrons kept at the defect, 39 levels moved by 0.05 eV (root mean square; 4% of that gap), and 81 formation energies by 0.06, but 20 others, in which more than five atoms move over 0.5 Å, by 0.18 (15%). At the same structures, 16 r²SCAN levels differed in VASP by 0.04 eV, and 40 formation energies by 0.07 (root mean squares; 3 and 5% of the gap). From each method's conduction edge, 29 levels lay on average 0.57 eV higher in r²SCAN than in the RPA with G₀W₀'s edge, and 0.40 higher in HSE06 (19 and 14% of G₀W₀'s gap). DD-PBE0's and HISS's differed from the RPA's by 2 and 5% of it (root mean squares), though their gaps are 17% wider. Where the ionised vacancy barely stays at its site, how far it settles depends on the search. ", "lab_check": "We found no measured thermodynamic level or formation energy of this defect in an amorphous film, so those and their trends with composition are unchecked. In crystalline ZnO, each method makes the vacancy deep, with no stable +1 charge, as is observed. Its filled level's depth there was 32% (1.0 eV) less than its absorption peak's energy in HSE06, which misses our bar of 0.8 eV, and 9 to 11% less in DD-PBE0 and HISS. With no bar set, 53 neutral vacancies' filled levels in amorphous InGaZnO₄ were compared with the mean optical depths of states in two sorts of transistor, which were put down to vacancies only by comparison with DFT. On average HSE06's were 17 and 31% too shallow, DD-PBE0's 36 and 13% too deep, and HISS's within 15%. HSE06's gap of amorphous InGaZnO₄ is 21% under measured ones, and DD-PBE0's and HISS's are 8 to 9% over.", "cell": {"atoms": "In24 Zn48 O84", "side_Å": 12.61, "film's_density_g/cm³": 6.17}, "site": "cell 6, site 117 (In2Zn2), an O that was chosen at random, apart from its cell's others", "that_O_in_the_perfect_film": {"its_metals_(and_how_many_O_each_has)": "Zn at 1.99 Å (4 O), Zn at 2.00 Å (4 O), In at 2.11 Å (6 O), In at 2.29 Å (6 O)", "Bader_charge_e": -1.29, "electron's_potential_energy_over_the_mean_at_O_eV": -0.13, "atoms_within_3.5_Å_xyz": "O 0.00 0.00 0.00; Zn -1.96 0.28 0.13; Zn 0.36 1.35 -1.44; In 0.98 0.69 1.74; In 0.48 -2.24 0.07; O 1.51 -1.53 1.90; O 0.12 -1.99 -2.13; Zn -1.41 -0.91 -2.46; O -2.62 -1.29 -0.89; O 2.54 1.67 0.52; O -0.95 0.95 -2.80; O -1.06 -2.58 1.56; O -0.02 2.66 1.82; O -2.44 2.05 -0.56; O -2.65 -0.38 1.84; O 0.20 3.22 -0.89; O 1.99 0.99 -2.51"}, "cell's_gap_eV": {"r²SCAN": 1.11, "HSE06": 2.24, "DD-PBE0": 2.92, "HISS": 3.13, "HSE06, relaxed": 2.27}, "calculated_static_permittivity_in_the_correction": 14.1, "charges": [{"charge": "+2", "starting_structures": "29, of which 4 went to another place or bonding", "has_settled_at_another_O_site": {"its_metals_(and_how_many_O_each_has)": "Zn at 1.90 Å (4 O), Zn at 1.98 Å (4 O), In at 2.24 Å (6 O), In at 2.31 Å (5 O)", "Bader_charge_e": -1.27, "electron's_potential_energy_over_the_mean_at_O_eV": 0.17}, "from_the_chosen_site_Å": 2.92, "film's_change": {"furthest_move": "O by 2.77 Å", "move_over_0.5_Å": "1 O and 2 Zn", "bonds_broken": "1 In–O and 3 Zn–O", "bonds_made": "1 In–O and 4 Zn–O"}, "atoms_within_3.5_Å_xyz": "Zn -1.70 1.28 -0.33; O 2.05 -0.44 1.06; In 0.42 -0.29 2.44; In 2.43 0.98 -0.38; Zn -0.63 -1.98 -1.64; O -0.10 1.81 2.09; O -2.62 0.58 1.21; O 1.84 0.37 -2.27; O 0.02 -2.36 1.82; O 1.18 -2.40 -1.33; O -0.81 2.86 -0.66; O -0.81 -0.84 -3.12; Zn 1.38 -3.00 0.51; Zn 0.47 3.31 0.80; O -3.04 0.64 -1.54", "formation_energy_eV": {"r²SCAN": 3.06, "HSE06": 3.29, "DD-PBE0": 3.91, "HISS": 4.32, "HSE06, relaxed": 3.34}, "of_which_the_images'_correction_in_r²SCAN_eV": 0.4, "a_lower_form_one_hop_away": {"hop": "the vacancy moves", "barrier_in_r²SCAN_eV": 0.45, "formation_energy_eV": {"r²SCAN": 2.49, "HSE06": 2.75, "DD-PBE0": 3.37, "HISS": 3.73, "HSE06, relaxed": 2.8}}, "formation_energy_at_the_chosen_site,_before_it_settles_eV": {"r²SCAN": 3.06, "HSE06": 3.33, "DD-PBE0": 3.96, "HISS": 4.37, "HSE06, relaxed": 3.37}}, {"charge": "+1", "starting_structures": "5, of which 4 gave electrons to the conduction band", "trapped_electrons": {"of_the_highest_filled_level": "In with 4 O has 24% (and gains 0.50 e), Zn with 3 O has 13% (and gains 0.17 e)", "closest_of_those_metals": "In–Zn at 2.99 Å, against 3.38 in the perfect film"}, "film's_change": {"furthest_move": "In by 1.00 Å", "move_over_0.5_Å": "2 In, 5 O and 2 Zn", "bonds_broken": "2 In–O and 2 Zn–O", "bonds_made": "1 In–O and 1 Zn–O"}, "trapped_electrons'_Kohn–Sham_level_eV": {"r²SCAN": -0.58, "HSE06": -1.22, "DD-PBE0": -1.87, "HISS": -1.84, "HSE06, relaxed": -1.12}, "formation_energy_eV": {"r²SCAN": 4.11, "HSE06": 4.1, "DD-PBE0": 4.42, "HISS": 4.83, "HSE06, relaxed": 4.12}, "of_which_the_images'_correction_in_r²SCAN_eV": 0.13}, {"charge": "0", "starting_structures": "39, of which 5 gave electrons to the conduction band", "trapped_electrons": {"of_the_highest_filled_level": "In with 4 O has 20% (and gains 0.80 e), Zn with 3 O has 14% (and gains 0.32 e)", "closest_of_those_metals": "In–Zn at 2.64 Å, against 3.38 in the perfect film"}, "film's_change": {"furthest_move": "O by 1.04 Å", "move_over_0.5_Å": "5 O and 2 In", "bonds_broken": "2 In–O and 2 Zn–O", "bonds_made": "1 In–O and 1 Zn–O"}, "atoms_within_3.5_Å_xyz": "In 0.48 0.62 1.33; Zn -1.88 0.29 0.19; Zn 0.53 1.62 -1.69; In 0.54 -2.44 0.10; O 1.51 -1.44 1.85; O 0.12 -1.98 -2.03; Zn -1.38 -0.86 -2.43; O -2.58 -1.21 -0.86; O 2.29 1.65 1.01; O 2.22 0.86 -1.94; O -0.83 0.97 -2.84; O -1.04 -2.57 1.54; O -2.47 2.02 -0.60; O -0.17 2.76 1.81; O -2.73 -0.41 1.88; O 0.14 3.28 -0.88", "trapped_electrons'_Kohn–Sham_level_eV": {"r²SCAN": -0.57, "HSE06": -1.22, "DD-PBE0": -1.88, "HISS": -1.78, "HSE06, relaxed": -1.25}, "formation_energy_eV": {"r²SCAN": 3.84, "HSE06": 3.55, "DD-PBE0": 3.56, "HISS": 3.95, "HSE06, relaxed": 3.54}}], "level_(+2/0)_from_the_conduction_edge_eV": {"r²SCAN": 0.39, "HSE06": 0.13, "DD-PBE0": -0.17, "HISS": -0.18, "HSE06, relaxed": 0.1}, "that_level_with_the_lower_forms_one_hop_away_eV": {"r²SCAN": 0.68, "HSE06": 0.4, "DD-PBE0": 0.1, "HISS": 0.11, "HSE06, relaxed": 0.37}, "stable_charge_at_the_conduction_edge,_before_any_hop": {"r²SCAN": "+2", "HSE06": "+2", "DD-PBE0": "0", "HISS": "0", "HSE06, relaxed": "+2"}, "those_methods_agree_on_it": false, "levels_with_every_charge_at_the_chosen_site_eV": {"(+2/0)": {"r²SCAN": 0.39, "HSE06": 0.11, "DD-PBE0": -0.2, "HISS": -0.21, "HSE06, relaxed": 0.08}, "(+2/+1)": {"r²SCAN": 1.04, "HSE06": 0.77, "DD-PBE0": 0.47, "HISS": 0.45, "HSE06, relaxed": 0.75}, "(+1/0)": {"r²SCAN": -0.27, "HSE06": -0.56, "DD-PBE0": -0.86, "HISS": -0.88, "HSE06, relaxed": -0.58}}, "correlation_energy_U_there,_the_second_electron's_level_less_the_first's_eV": {"r²SCAN": -1.31, "HSE06": -1.32, "DD-PBE0": -1.33, "HISS": -1.33, "HSE06, relaxed": -1.32}, "notes": ["At charge +1, in r²SCAN, the highest filled level lies over the conduction edge or within 0.6 eV of it, so in a larger cell the band may take its electrons.", "At charge 0, the film doesn't go back once the defect is undone, but in r²SCAN stays 0.32 eV over where it began.", "In DD-PBE0 and HISS, the other charge is the stable one after that hop."], "note_on_the_runs": "A run of rough relaxations has up to four, with the time of all and the steps of the longest.", "run_times": ["rough r²SCAN relaxations of a search, in our DFT code, 32 runs (155 to 156 atoms): 61 to 484 s each on 8 vCPUs (AMD EPYC).", "relaxations with a learned potential, and not DFT, 2 runs (155 atoms): 6 s each on one shared H100.", "rough r²SCAN relaxations of a search, in our DFT code, 14 runs (155 to 156 atoms): 70 to 1,265 s each on 4 vCPUs (AMD EPYC, Intel Xeon).", "r²SCAN relaxation and single point, in our DFT code, 6 runs (155 to 156 atoms): 141 to 637 s each on 8 vCPUs (AMD EPYC, Intel Xeon).", "single points in HSE06, DD-PBE0, HISS, with the search for lower states, in our DFT code, 4 runs (155 atoms): 38 to 129 s each on one H100.", "HSE06 relaxation and single point, in our DFT code, 4 runs (155 atoms): 21 to 56 s each on one H100.", "the molecule O₂ in each method, in our DFT code (2 atoms): 65 s on one H200.", "r²SCAN force constants by finite differences, in our DFT code (156 atoms): 171 s on 8 vCPUs (AMD EPYC).", "r²SCAN relaxation and single point, in our DFT code (156 atoms): 10 s on one H200.", "single points in HSE06, DD-PBE0, HISS, with the search for lower states, in our DFT code (156 atoms): 33 s on one H200.", "HSE06 relaxation and single point, in our DFT code (156 atoms): 28 s on one H200.", "single points in r²SCAN, HSE06, DD-PBE0, HISS, with the search for lower states, in our DFT code (156 atoms): 98 s on one H200.", "single points in HSE06, with the search for lower states, in our DFT code (156 atoms): 31 s on one H200."]}